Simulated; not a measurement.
{"formula": "Ba2ScInTe5", "space_group": "Cmc2_1", "property": "band gap", "method": {"name": "HSE06, without phonons or spin–orbit coupling, but for the values that name the coupling", "program": "dft", "known_error": "In our tests on 150 semiconductors to which it gave 1 to 4 eV, HSE06 missed the measured gap by 0.3 eV on average, and was up to about 1 eV too narrow in ionic ones."}, "notes": ["The change that spin–orbit coupling makes to the gap is from HSE06 made self-consistent with it.", "In our tests on 16 gaps under 4 eV, HSE06 with the coupling was 0.2 eV narrower than measured on average, and it can be 1 eV narrower in an ionic crystal."], "values": {"band_gap_eV": 1.5, "gap_type": "direct", "valence_top_at": "Γ", "conduction_bottom_at": "Γ", "least_direct_gap_eV": 1.5, "band_gap_with_spin_orbit_eV": 1.23, "least_direct_gap_with_spin_orbit_eV": 1.23}, "structure": {"cell": {"a": 4.477, "b": 20.053, "c": 14.099}, "sites": [["Ba", "4a", 0, 0.1203, 0], ["Ba", "4a", 0, 0.1328, 0.3715], ["Sc", "4a", 0, 0.2104, 0.6654], ["In", "4a", 0, 0.443, 0.2494], ["Te", "4a", 0, 0.0533, 0.6306], ["Te", "4a", 0, 0.2915, 0.031], ["Te", "4a", 0, 0.3071, 0.3124], ["Te", "4a", 0, 0.3516, 0.6831], ["Te", "4a", 0, 0.4955, 0.9216]], "relaxed_in": "r²SCAN+rVV10", "starting_structure": "a calculated one from the Alexandria database"}, "ground_state": {"method": "r²SCAN+rVV10", "program": "dft", "energy_above_hull_meV_per_atom": 5, "band_gap_eV": 1.16, "band_gap_with_spin_orbit_eV": 0.92, "magnetic_order": "none"}, "run_times": {"this_property": ["HSE06 single point with band energies (18 atoms, 24 k-points, bands at 3 k-points): 62 s on 32 vCPUs (AMD EPYC).", "HSE06 single point (18 atoms, 10 k-points): 24 s on 16 vCPUs (AMD EPYC).", "HSE06+SOC single point (18 atoms, 10 k-points): 1.8 min on 32 vCPUs (AMD EPYC).", "Together these used 98 vCPU-minutes."]}}